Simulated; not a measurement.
{"formula": "CuN4H12I4", "space_group": "C2/m", "property": "a calculation that gave no result", "of": {"calculation": "magnetocrystalline anisotropy", "settings": {"functional": "r2SCAN", "self-consistent": false}}, "method": {"name": "magnetocrystalline anisotropy, for the crystal as relaxed in r²SCAN+U+rVV10 (U = 3 eV on Cu)", "program": "dft"}, "notes": ["The remaining notes are on the crystal's structure and ground state.", "In our tests on ten oxides and oxychlorides of divalent Cu, the gap in r²SCAN with a U missed measured ones by 0.4 eV on average, and was from 1.0 too narrow to 0.4 too wide.", "With spin–orbit coupling a gap in r²SCAN+U+rVV10 is usually too narrow, so it needn't be nearer the real one than the gap without.", "r²SCAN+U+rVV10 can choose the wrong magnetic order, or give one to a crystal that really has none."], "caution": "The crystal's structure or ground state is in some doubt; see the notes after the results.", "structure": {"cell": {"a": 11.803, "b": 8.786, "c": 6.516, "beta": 111.76}, "sites": [["Cu", "2a", 0, 0, 0], ["N", "8j", 0.0931, 0.166, 0.2122], ["H", "8j", 0.036, 0.2514, 0.2192], ["H", "8j", 0.1357, 0.1288, 0.3708], ["H", "8j", 0.1586, 0.2151, 0.1668], ["I", "4i", 0.1987, 0, 0.7822], ["I", "4i", 0.4076, 0, 0.2828]], "relaxed_in": "r²SCAN+U+rVV10 (U = 3 eV on Cu)", "starting_structure": "a calculated one from the Materials Project"}, "ground_state": {"method": "r²SCAN+U+rVV10", "program": "dft", "energy_above_hull_meV_per_atom": 65, "magnetic_order": "ferromagnetic", "kind_of_order_is_decided_in_this_method": false}, "notes_on_the_results": {"notes": ["The anisotropy is not settled, since second variation couldn't be solved, and self-consistent runs alone aren't made for an order of so low a symmetry. The finest k-mesh has 36 points, with a smearing of 0.05 eV.", "The remaining notes are on the crystal's structure and ground state.", "The magnetic order is undecided, since the lowest states are too close to rank with confidence.", "The gap depends on the order: in r²SCAN+U+rVV10 and on the same k-points, another state, with opposed spins and no net moment, has a gap that is 0.07 eV wider."]}, "run_times": {"this_calculation": ["r²SCAN single point with force-theorem magnetic anisotropy, stopped by an error (21 atoms, 36 k-points, spin-polarised): 31 s on 16 vCPUs (AMD EPYC).", "r²SCAN single point (21 atoms, 36 k-points, spin-polarised): 38 s on 4 vCPUs (AMD EPYC).", "pymatgen, Ewald sums of magnetic dipoles: 1 s on 4 vCPUs (AMD EPYC).", "Together these used 11 vCPU-minutes."]}}